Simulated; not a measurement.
{"formula": "C7H9NO2", "space_group": "P-1", "property": "band gap under pressure", "method": {"name": "r²SCAN+rVV10, from cells of slightly less and more volume with the shape and atoms relaxed, at 0 K", "program": "dft", "known_error": "In our tests of r²SCAN on nine mostly stiff crystals without moments, the gap's dE/d ln V was on average 1.0 eV from the measured one and its dE/dP 7 meV per GPa, though a soft crystal's error per GPa can be many times that."}, "notes": ["Its molecules, chains or layers are only weakly bound to one another, so the modulus, and any slope per GPa, is rough.", "The remaining notes are on the crystal's structure and ground state.", "In a crystal of molecules, the gap in r²SCAN+rVV10 was typically 35 to 45% narrower than by G₀W₀ in our tests."], "values": {"gap_slope_with_pressure_meV_per_GPa": -154, "gap_slope_with_log_volume_eV": 2.3, "least_direct_gap_slope_with_log_volume_eV": 1.97, "hydrostatic_bulk_modulus_GPa": 14.9}, "structure": {"cell": {"a": 6.735, "b": 6.958, "c": 7.304, "alpha": 79.25, "beta": 79.58, "gamma": 67.28}, "sites": [["C", "2i", 0.0086, 0.4115, 0.2722], ["C", "2i", 0.2505, 0.3175, 0.2279], ["C", "2i", 0.3114, 0.8389, 0.8711], ["C", "2i", 0.3854, 0.7856, 0.2094], ["C", "2i", 0.3864, 0.2564, 0.3676], ["C", "2i", 0.3905, 0.8238, 0.6831], ["C", "2i", 0.4574, 0.7741, 1.0026], ["H", "2i", 0.0378, 0.6238, 0.5774], ["H", "2i", 0.0665, 0.6574, 0.8048], ["H", "2i", 0.0909, 0.7807, 0.24], ["H", "2i", 0.1601, 0.3342, 0.8839], ["H", "2i", 0.1389, 0.9011, 0.9152], ["H", "2i", 0.2784, 0.8744, 0.5785], ["H", "2i", 0.3155, 0.2709, 0.5125], ["H", "2i", 0.4547, 0.6266, 0.2846], ["H", "2i", 0.4583, 0.8819, 0.2549], ["O", "2i", 0.0672, 0.3662, 0.7808], ["O", "2i", 0.16, 0.876, 0.2574], ["N", "2i", 0.3278, 0.3014, 0.0467]], "relaxed_in": "r²SCAN+rVV10", "starting_structure": "a measured one from the Crystallography Open Database"}, "ground_state": {"method": "r²SCAN+rVV10", "program": "dft", "energy_above_hull_meV_per_atom": 190, "band_gap_eV": 3.89, "magnetic_order": "none"}, "notes_on_the_results": {"notes": ["With 2% less and more volume (steps of 0.02 in ln V), and the shape and atoms relaxed, the pressure changes by +0.32 and −0.27 GPa, which is a bulk modulus of 14.9 GPa. Each 1% of volume changes a by 0.17%, b by 0.45% and c by 0.25%, and the angles too.", "The r²SCAN+rVV10 gap changes by −47 meV when squeezed and by +44 meV when stretched, so dE/d ln V is 2.30 eV and dE/dP is −154.3 meV per GPa.", "The least direct gap changes by −40 meV when squeezed and by +39 meV when stretched, so its dE/d ln V is 1.97 eV and its dE/dP is −132.5 meV per GPa.", "The remaining notes are on the crystal's structure and ground state.", "Its volume ends 8% smaller than in the measured structure from which it began. The calculation leaves out thermal and zero-point expansion."]}, "run_times": {"this_property": ["r²SCAN+rVV10 relaxation in a fixed cell, 9 runs (38 atoms, 144 k-points): from 15 s (1 step) to 52 s (9 steps) on 16 vCPUs, summing to 5.0 min.", "r²SCAN+rVV10 single point with band energies, 3 runs (38 atoms, 36 k-points, bands at 39 k-points): 6 to 8 s each on 16 vCPUs (AMD EPYC), summing to 21 s.", "Together these used 85 vCPU-minutes."]}}